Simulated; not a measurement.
{"series": "on bare TiN(100): a precursor of Si dissociates at its bond to Cl", "what_changes": "the rest of the precursor", "about": "These values are gathered from the members' own records, and the series may have further members that aren't given here. A pair of members is compared in the methods that have both. The methods disagree on it if two put it in opposite orders, each by more than any stated margin, and it's otherwise too close to tell if one is within that margin. Signs are counted likewise. A percentage is null where the mean size is within the margin. Agreement between methods doesn't show that they're right.", "quantities": [{"quantity": "the barrier from the lowest earlier minimum on the surface to the saddle, in eV", "methods_and_checks": ["Plane-wave PAW DFT on slabs in the DFT code, with no zero-point terms. A learned potential proposed the structures, r²SCAN+rVV10 converged them, and any other method is a single point on those. This sort of step missed our check against measurements. Against 10 barriers from the gas to the dissociation of H₂, CH₄ and NH₃ on elemental metals, derived from experiments, r²SCAN+rVV10 was off by 0.34 eV on average (55% of their mean size), and too low in 9. Of 24 differences over 0.3 eV between those cases, r²SCAN+rVV10 had the right sign in 24, and was off by 0.26 eV (35%) on average. Most of the references are for a rigid face, where ours relaxes. That of H₂ on Ru is on the way in from the gas, where ours is a later saddle. No precursor was checked. RPBE has no dispersion term, so can put a state that dispersion binds, as it does a large adsorbed molecule, far too high. The methods' agreement is therefore also counted without it."], "members": [{"member": "SiCl₄", "r²SCAN+rVV10": 0.25, "rev-vdW-DF2": 0.14, "RPBE": 0.14}, {"member": "SiHCl₃", "r²SCAN+rVV10": 0.39, "rev-vdW-DF2": 0.36, "RPBE": 0.19}, {"member": "SiH₂Cl₂", "note": "Its own record lists a doubt. The program warned of one of its states in rev-vdW-DF2 and RPBE.", "r²SCAN+rVV10": 0.36, "rev-vdW-DF2": 0.34, "RPBE": 0.26}, {"member": "SiMe₃Cl", "note": "Its own record lists a doubt. The program warned of one of its states in rev-vdW-DF2 and RPBE.", "r²SCAN+rVV10": 0.86, "rev-vdW-DF2": 0.9, "RPBE": 1.03}], "agreement": {"margin": 0.03, "all methods but RPBE": {"on_each_member's_sign": {"agree": 4, "disagree": 0}, "on_each_pair's_order": {"agree": 5, "disagree": 0, "too_close_to_tell": 1}}, "all methods": {"on_each_member's_sign": {"agree": 4, "disagree": 0}, "on_each_pair's_order": {"agree": 5, "disagree": 0, "too_close_to_tell": 1}}, "rev-vdW-DF2 against r²SCAN+rVV10": {"on_each_member's_sign": {"agree": 4, "disagree": 0}, "on_each_pair's_order": {"agree": 5, "disagree": 0, "too_close_to_tell": 1}, "mean_difference": -0.03, "mean_absolute_difference_as_percent_of_the_mean_size": 10.8, "mean_absolute_difference_in_changes_between_members_as_percent_of_their_mean_size": 24.7}, "RPBE against r²SCAN+rVV10": {"on_each_member's_sign": {"agree": 4, "disagree": 0}, "on_each_pair's_order": {"agree": 5, "disagree": 0, "too_close_to_tell": 1}, "mean_difference": -0.06, "mean_absolute_difference_as_percent_of_the_mean_size": 31.2, "mean_absolute_difference_in_changes_between_members_as_percent_of_their_mean_size": 60.2}}}, {"quantity": "the largest rise on the whole way from the reactants to the products, any desorption included, in eV", "methods_and_checks": ["Plane-wave PAW DFT on slabs in the DFT code, with no zero-point terms. A learned potential proposed the structures, r²SCAN+rVV10 converged them, and any other method is a single point on those. This sort of step missed our check against measurements. Against 10 barriers from the gas to the dissociation of H₂, CH₄ and NH₃ on elemental metals, derived from experiments, r²SCAN+rVV10 was off by 0.34 eV on average (55% of their mean size), and too low in 9. Of 24 differences over 0.3 eV between those cases, r²SCAN+rVV10 had the right sign in 24, and was off by 0.26 eV (35%) on average. Most of the references are for a rigid face, where ours relaxes. That of H₂ on Ru is on the way in from the gas, where ours is a later saddle. No precursor was checked. RPBE has no dispersion term, so can put a state that dispersion binds, as it does a large adsorbed molecule, far too high. The methods' agreement is therefore also counted without it."], "members": [{"member": "SiCl₄", "r²SCAN+rVV10": 0.25, "rev-vdW-DF2": 0.14, "RPBE": 0.14}, {"member": "SiHCl₃", "r²SCAN+rVV10": 0.39, "rev-vdW-DF2": 0.36, "RPBE": 0.19}, {"member": "SiH₂Cl₂", "note": "Its own record lists a doubt. The program warned of one of its states in rev-vdW-DF2 and RPBE.", "r²SCAN+rVV10": 0.36, "rev-vdW-DF2": 0.34, "RPBE": 0.26}, {"member": "SiMe₃Cl", "note": "Its own record lists a doubt. The program warned of one of its states in rev-vdW-DF2 and RPBE.", "r²SCAN+rVV10": 0.86, "rev-vdW-DF2": 0.9, "RPBE": 1.4}], "agreement": {"margin": 0.03, "all methods but RPBE": {"on_each_member's_sign": {"agree": 4, "disagree": 0}, "on_each_pair's_order": {"agree": 5, "disagree": 0, "too_close_to_tell": 1}}, "all methods": {"on_each_member's_sign": {"agree": 4, "disagree": 0}, "on_each_pair's_order": {"agree": 5, "disagree": 0, "too_close_to_tell": 1}}, "rev-vdW-DF2 against r²SCAN+rVV10": {"on_each_member's_sign": {"agree": 4, "disagree": 0}, "on_each_pair's_order": {"agree": 5, "disagree": 0, "too_close_to_tell": 1}, "mean_difference": -0.03, "mean_absolute_difference_as_percent_of_the_mean_size": 10.8, "mean_absolute_difference_in_changes_between_members_as_percent_of_their_mean_size": 24.7}, "RPBE against r²SCAN+rVV10": {"on_each_member's_sign": {"agree": 4, "disagree": 0}, "on_each_pair's_order": {"agree": 5, "disagree": 0, "too_close_to_tell": 1}, "mean_difference": 0.0325, "mean_absolute_difference_as_percent_of_the_mean_size": 51.1, "mean_absolute_difference_in_changes_between_members_as_percent_of_their_mean_size": 119.9}}}, {"quantity": "the saddle's energy from the gas, in eV", "methods_and_checks": ["Plane-wave PAW DFT on slabs in the DFT code, with no zero-point terms. A learned potential proposed the structures, r²SCAN+rVV10 converged them, and any other method is a single point on those. This sort of step missed our check against measurements. Against 10 barriers from the gas to the dissociation of H₂, CH₄ and NH₃ on elemental metals, derived from experiments, r²SCAN+rVV10 was off by 0.34 eV on average (55% of their mean size), and too low in 9. Of 24 differences over 0.3 eV between those cases, r²SCAN+rVV10 had the right sign in 24, and was off by 0.26 eV (35%) on average. Most of the references are for a rigid face, where ours relaxes. That of H₂ on Ru is on the way in from the gas, where ours is a later saddle. No precursor was checked. RPBE has no dispersion term, so can put a state that dispersion binds, as it does a large adsorbed molecule, far too high. The methods' agreement is therefore also counted without it."], "members": [{"member": "SiCl₄", "r²SCAN+rVV10": -1.93, "rev-vdW-DF2": -1.77, "RPBE": -0.1}, {"member": "SiHCl₃", "r²SCAN+rVV10": -1.58, "rev-vdW-DF2": -1.3, "RPBE": -0.02}, {"member": "SiH₂Cl₂", "note": "Its own record lists a doubt. The program warned of one of its states in rev-vdW-DF2 and RPBE.", "r²SCAN+rVV10": -1.44, "rev-vdW-DF2": -1.16, "RPBE": -0.01}, {"member": "SiMe₃Cl", "note": "Its own record lists a doubt. The program warned of one of its states in rev-vdW-DF2 and RPBE.", "rev-vdW-DF2": 0.33, "RPBE": 1.4}]}, {"quantity": "the adsorption energy, in eV", "methods_and_checks": ["Plane-wave PAW DFT on slabs in the DFT code, with no zero-point terms. A learned potential proposed the structures, r²SCAN+rVV10 converged them, and any other method is a single point on those. This sort of step missed our check against measurements. Against 10 barriers from the gas to the dissociation of H₂, CH₄ and NH₃ on elemental metals, derived from experiments, r²SCAN+rVV10 was off by 0.34 eV on average (55% of their mean size), and too low in 9. Of 24 differences over 0.3 eV between those cases, r²SCAN+rVV10 had the right sign in 24, and was off by 0.26 eV (35%) on average. Most of the references are for a rigid face, where ours relaxes. That of H₂ on Ru is on the way in from the gas, where ours is a later saddle. No precursor was checked. RPBE has no dispersion term, so can put a state that dispersion binds, as it does a large adsorbed molecule, far too high. The methods' agreement is therefore also counted without it."], "members": [{"member": "SiCl₄", "r²SCAN+rVV10": -2.17, "rev-vdW-DF2": -1.91, "RPBE": -0.25}, {"member": "SiHCl₃", "r²SCAN+rVV10": -1.97, "rev-vdW-DF2": -1.67, "RPBE": -0.21}, {"member": "SiH₂Cl₂", "note": "Its own record lists a doubt. The program warned of one of its states in RPBE.", "r²SCAN+rVV10": -1.8, "rev-vdW-DF2": -1.49, "RPBE": -0.26}, {"member": "SiMe₃Cl", "note": "Its own record lists a doubt. The program warned of one of its states in rev-vdW-DF2 and RPBE.", "r²SCAN+rVV10": -0.7, "rev-vdW-DF2": -0.57, "RPBE": 0.37}], "agreement": {"margin": 0.03, "all methods but RPBE": {"on_each_member's_sign": {"agree": 4, "disagree": 0}, "on_each_pair's_order": {"agree": 6, "disagree": 0}}, "all methods": {"on_each_member's_sign": {"agree": 3, "disagree": 1}, "on_each_pair's_order": {"agree": 4, "disagree": 1, "too_close_to_tell": 1}}, "rev-vdW-DF2 against r²SCAN+rVV10": {"on_each_member's_sign": {"agree": 4, "disagree": 0}, "on_each_pair's_order": {"agree": 6, "disagree": 0}, "mean_difference": 0.25, "mean_absolute_difference_as_percent_of_the_mean_size": 15.1, "mean_absolute_difference_in_changes_between_members_as_percent_of_their_mean_size": 12.7}, "RPBE against r²SCAN+rVV10": {"on_each_member's_sign": {"agree": 3, "disagree": 1}, "on_each_pair's_order": {"agree": 4, "disagree": 1, "too_close_to_tell": 1}, "mean_difference": 1.57, "mean_absolute_difference_as_percent_of_the_mean_size": 94.7, "mean_absolute_difference_in_changes_between_members_as_percent_of_their_mean_size": 60.5}}}, {"quantity": "the reaction energy, in eV", "methods_and_checks": ["Plane-wave PAW DFT on slabs in the DFT code, with no zero-point terms. A learned potential proposed the structures, r²SCAN+rVV10 converged them, and any other method is a single point on those. This sort of step missed our check against measurements. Against 10 barriers from the gas to the dissociation of H₂, CH₄ and NH₃ on elemental metals, derived from experiments, r²SCAN+rVV10 was off by 0.34 eV on average (55% of their mean size), and too low in 9. Of 24 differences over 0.3 eV between those cases, r²SCAN+rVV10 had the right sign in 24, and was off by 0.26 eV (35%) on average. Most of the references are for a rigid face, where ours relaxes. That of H₂ on Ru is on the way in from the gas, where ours is a later saddle. No precursor was checked. RPBE has no dispersion term, so can put a state that dispersion binds, as it does a large adsorbed molecule, far too high. The methods' agreement is therefore also counted without it."], "members": [{"member": "SiCl₄", "r²SCAN+rVV10": -2.69, "rev-vdW-DF2": -2.38, "RPBE": -1.24}, {"member": "SiHCl₃", "r²SCAN+rVV10": -2.5, "rev-vdW-DF2": -2.17, "RPBE": -0.98}, {"member": "SiH₂Cl₂", "note": "Its own record lists a doubt. The program warned of one of its states in rev-vdW-DF2 and RPBE.", "r²SCAN+rVV10": -1.94, "rev-vdW-DF2": -1.61, "RPBE": -0.71}, {"member": "SiMe₃Cl", "note": "Its own record lists a doubt.", "r²SCAN+rVV10": -1.43, "rev-vdW-DF2": -1.11, "RPBE": 0.35}], "agreement": {"margin": 0.03, "all methods but RPBE": {"on_each_member's_sign": {"agree": 4, "disagree": 0}, "on_each_pair's_order": {"agree": 6, "disagree": 0}}, "all methods": {"on_each_member's_sign": {"agree": 3, "disagree": 1}, "on_each_pair's_order": {"agree": 6, "disagree": 0}}, "rev-vdW-DF2 against r²SCAN+rVV10": {"on_each_member's_sign": {"agree": 4, "disagree": 0}, "on_each_pair's_order": {"agree": 6, "disagree": 0}, "mean_difference": 0.322, "mean_absolute_difference_as_percent_of_the_mean_size": 15.1, "mean_absolute_difference_in_changes_between_members_as_percent_of_their_mean_size": 1.6}, "RPBE against r²SCAN+rVV10": {"on_each_member's_sign": {"agree": 3, "disagree": 1}, "on_each_pair's_order": {"agree": 6, "disagree": 0}, "mean_difference": 1.49, "mean_absolute_difference_as_percent_of_the_mean_size": 69.9, "mean_absolute_difference_in_changes_between_members_as_percent_of_their_mean_size": 39.6}}}]}